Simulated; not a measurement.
{"formula": "V2MnFe", "space_group": "Fm-3m", "property": "magnetic ordering temperature, exchange couplings and magnons", "method": {"name": "r²SCAN linear response, with a classical Monte Carlo", "program": "The DFT code and UppASD 6.0.2"}, "notes": ["The spins are turned slightly, with all the electrons free to relax, and the energy is mapped on E = −Σ J e·e over pairs of unit vectors, so a positive J favours parallel spins.", "The Curie–Weiss temperature is much rougher than an ordering temperature, and can have the wrong sign where couplings compete.", "A coupling's neighbours are the number of such pairs that an atom of its first site has, on average.", "The remaining notes are on the crystal's structure and ground state.", "r²SCAN puts the magnetic metals Cr, Fe and Co too low in energy beside many of their compounds, so one that has been made can seem unstable, most of all where that element is among its competing phases.", "r²SCAN can give a metal moments that are too large, or that the real one lacks, and can choose the wrong order.", "r²SCAN's large moments on V made several metals' volumes over 5% too large in our tests."], "caution": "Some of these results are doubtful; see the notes after them.", "values": {"curie_temperature_K": 2550, "mean_field_temperature_K": 3230, "curie_weiss_temperature_K": -5180, "model_keeps_the_order": true, "magnon_bandwidth_meV": 908, "spin_wave_stiffness_meV_Å2": 9020, "exchange_stiffness_pJ_per_m": 67, "mean_spins_with_what_they_induce_μB": {"V": 2.16, "Mn": 2.82, "Fe": 2.49}, "chief_couplings": [{"pair": "V–Mn", "distance_Å": 2.58, "neighbours": 4, "spins": "opposed", "J_meV": -134.5}, {"pair": "V–Mn", "distance_Å": 4.94, "neighbours": 12, "spins": "opposed", "J_meV": -11.6}, {"pair": "V–Fe", "distance_Å": 2.58, "neighbours": 4, "spins": "opposed", "J_meV": -71.7}, {"pair": "V–Fe", "distance_Å": 4.94, "neighbours": 12, "spins": "opposed", "J_meV": -12.0}, {"pair": "V–V", "distance_Å": 2.98, "neighbours": 6, "spins": "parallel", "J_meV": -21.9}, {"pair": "V–V", "distance_Å": 4.21, "neighbours": 12, "spins": "parallel", "J_meV": -12.6}, {"pair": "Mn–Fe", "distance_Å": 2.98, "neighbours": 6, "spins": "parallel", "J_meV": -8.2}, {"pair": "Mn–Mn", "distance_Å": 4.21, "neighbours": 12, "spins": "parallel", "J_meV": -21.2}]}, "structure": {"cell": {"a": 5.961}, "sites": [["V", "8c", 0.25, 0.25, 0.25], ["Mn", "4a", 0, 0, 0], ["Fe", "4b", 0.5, 0.5, 0.5]], "relaxed_in": "r²SCAN", "starting_structure": "a calculated one from the Materials Project"}, "ground_state": {"method": "r²SCAN", "program": "dft", "energy_above_hull_meV_per_atom": 15, "magnetic_order": "ferrimagnetic"}, "notes_on_the_results": {"notes": ["Its ordering temperature is far above any that has been measured, so it is probably much too high.", "In this calculation it is a metal.", "All of one atom's couplings add up to: V +847, Mn +971, Fe +590 meV. In such a sum each counts as positive where it favours this order. The model fades them out between 12 and 24 Å, and each sum is of the faded ones, though the chief couplings are given whole. Couplings that aren't listed change these sums markedly. In the model, parallel spins lie 1080 meV per spin above this order, with the structure held.", "In the model this order is stable against every small turn, so no spiral, canting or other order lies lower.", "Couplings that oppose this order cancel 35% of those that favour it. The Monte Carlo's figure is sensitive to errors in that share. In a ferrimagnet the Curie–Weiss temperature describes only the susceptibility far above the transition, and says little about the transition itself.", "The magnons are from linear spin-wave theory without anisotropy. The higher magnons would be broadened by the electrons' spin flips.", "The response is on a k-mesh of 1,728 points, with a smearing of 0.1 eV.", "A metal's distant couplings converge slowly. In our test on 142 metals of up to 16 atoms, by the force theorem, a k-mesh 1.5 times as fine, with the couplings faded out by 36 Å, changed the mean-field temperature by a median 1%. It changed those stiffnesses and magnon speeds that we would give as values by a median 3%, and one in ten by over 14%, and it reversed the order's stability against small turns in 9 of the metals."]}, "run_times": {"this_property": ["r²SCAN single point (4 atoms, 7×7×7 k-mesh, spin-polarised, light settings): 4 s on 4 vCPUs (Intel Xeon).", "r²SCAN single point with exchange couplings (4 atoms, 12×12×12 k-mesh, spin-polarised): 4.5 min on 4 vCPUs (Intel Xeon).", "UppASD, classical Heisenberg Monte Carlo temperature scan with the model's ground state and spin waves (4 spins and 8,760 couplings per cell, supercells of some thousands of spins): 17 min on 4 vCPUs (Intel Xeon).", "Together these used 85 vCPU-minutes."]}}